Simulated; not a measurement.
{"film": "amorphous In–Zn oxide (In:Zn = 1:3)", "defect": "one H in an oxygen vacancy", "method": "Plane-wave PAW DFT in our DFT code, at the one k-point (¼, ¼, ¼) and at the film's own fixed lattice. r²SCAN found the structures, with the middle of a smooth cutoff at 330 eV in the searches and then at 540 eV. HSE06, DD-PBE0 and HISS are single points at those structures, at 510 eV. DD-PBE0 has 1/ε∞ = 0.252 of exact exchange, by the film's calculated ε∞, and HISS is a double range-separated hybrid. An even number of electrons was relaxed without spin, and then tested for a lower magnetic state in r²SCAN, but in the hybrids only at saddles with a narrow gap. \"HSE06, relaxed\" is no single point, but has each structure converged again in HSE06. At each charge DFT relaxed starting structures about the site, and for a full shell that stayed there a learned potential proposed more. The lowest form at the site was taken, which needn't be the lowest in the cell. Where hops were searched, it then settled, step by step, into any lower minimum that it reaches with its electrons kept, either over less than 0.2 eV or, if that minimum is no hop away, by a way no higher than its lowest hop. Values are for the settled form unless they say otherwise. Only forms with the H on metal were searched, and a hydroxyl beside trapped electrons may lie lower. Further electrons count as the defect's if a metal within 4.2 Å of the H has a good share of them, so their trap may be a new bond beside it. Some starts at −1 moved metals or an O by 1 to 3 Å to make room for one, and how fast such a form arises is unknown. The learned potential followed up only the first round of those starts, and only where that gave a new or lower form. A formation energy has the Fermi level at the conduction edge, counts O from ½O₂ and H from ½H₂ at rest, and has Kumagai and Oba's correction for a charge's images. A level (q/q′) is the Fermi level at which those charges tie. Levels are counted from the same method's conduction edge in the perfect cell, with its atoms at rest, so a negative one is in the gap and a positive one in the band. A hop moves an O or H by over 1.5 Å to another site, or changes what an H is bonded to. It keeps any trapped electrons at every minimum and saddle on its way, and in r²SCAN has a barrier back of at least 0.15 eV. Its barrier is r²SCAN's highest saddle over the start, with no zero-point energy or correction for images. Where it has several, those within 0.1 eV of that one were tested too, and some lower ones, as where its prefactor is large. Its rate adds the waiting time over any of them that lengthens the wait by a quarter or more in some method. An untested one may still be the slowest. A rate is along that one way, and counts no time in any minimum but the start. A hop's end may fall further. A single hop may be undone, so these aren't the activation energies of diffusion. Rates are from harmonic transition-state theory with quantum modes and no thermal expansion, times Skodje and Truhlar's tunnelling factor for a parabolic barrier. A prefactor is one saddle's rate divided by exp(−barrier/kT), so it includes the zero-point energy, which the barrier leaves out. Every method's rate has r²SCAN's prefactor, in which any other mode within 15 cm⁻¹ of zero counts as 15. A site that has no such form, as one that traps nothing, has no value. A hop is a site's lowest of its sort in r²SCAN, even where the defect would sooner ionise. A site has no value where none of that sort was converged, and may have none where its search suggests a lower one, so those that have one needn't be typical. Nor has it one in a method in which the hop is shallow, with a filled level at its start or a counted saddle over the conduction edge or within 0.3 eV of it. Two sites of a cell that give the same values, as where they lead to one form, count once. Each quantity is over the sites that have it in all the methods shown, and a method that lacks over a fifth of its sites isn't shown. Sites are grouped by the metals about the vacant site, the hydroxyl's O or the hydride, and for a level about the O that was taken out.", "film's_making": "The film is modelled by 7 cubic, periodic and stoichiometric cells of 153 atoms, with no surface and no hydrogen of their own. A learned potential cooled each from a melt, at 30 K/ps from 1,900 to 700 K, at no pressure. Most compositions were cooled more slowly, but those like this one then tend to crystallise. 3 more of this film's cells were dropped for beginning to crystallise. r²SCAN relaxed the cells to zero pressure, though a cube keeps a shear stress of about 1 GPa, and aged them: it put a vacancy (neutral, and +2) or a proton at each O, or a hydride beside each metal atom, relaxed, undid that and relaxed again, and kept any form that was over 0.04 eV lower with no O–O or metal–metal bond. A wider search can still find lower ones. A sputtered or ALD film isn't made so, and its structure may differ.", "known_errors": {"levels": "At 34 sites r²SCAN's search was repeated with twice the effort and another seed. Of their 60 forms, 49 kept their energy within 0.05 eV. Seven came out lower, by up to 0.4 eV (about 30% of r²SCAN's gap), and four higher, by up to 0.75. Forms in five compositions were relaxed again in cells eight times as large, in r²SCAN at the lower cutoff and with no new search. Some bare vacancies then gave their electrons to the band, and fell by 0.4 to 1.5 eV (30% of r²SCAN's gap or more), so the small cell can hold forms that a film wouldn't. They were all three neutral ones whose filled level lay within 0.3 eV of the conduction edge, three of 13 from there to 0.7, and seven of nine at +1 within 0.6, but none of 13 deeper forms. With electrons kept at the defect, 39 levels moved by 0.05 eV (root mean square; 4% of that gap), and 81 formation energies by 0.06, but 20 others, in which more than five atoms move over 0.5 Å, by 0.18 (15%). At the same structures, 16 r²SCAN levels differed in VASP by 0.04 eV, and 40 formation energies by 0.07 (root mean squares; 3 and 5% of the gap). From each method's conduction edge, 29 levels lay on average 0.57 eV higher in r²SCAN than in the RPA with G₀W₀'s edge, and 0.40 higher in HSE06 (19 and 14% of G₀W₀'s gap). DD-PBE0's and HISS's differed from the RPA's by 2 and 5% of it (root mean squares), though their gaps are 17% wider. Those tests were made before starts that rearrange the film were added at −1. With about twice the starts, that form's energy then stayed within 0.05 eV at 11 of 16 sites, fell at two, by up to 0.7 eV (about half of r²SCAN's gap), and rose at three, by up to 0.5. In cells eight times as large, 20 forms with two electrons trapped beside one H were relaxed again too. Five of the nine whose filled level lay over r²SCAN's conduction edge or within 0.3 eV of it gave them to the band, but none of 11 deeper ones. With their electrons kept, their levels moved by 0.05 eV (root mean square; 3% of r²SCAN's gap). ", "hops": "At 34 sites r²SCAN's search was repeated with twice the effort and another seed. Of their 50 lowest barriers, 37 stayed within 0.05 eV. The rest moved by a median of 24%, and three several-fold, mostly as the defect began in another form. At the full cutoff and with opposite finite differences, 12 hops' r²SCAN prefactors moved by 0.08 of a decade (root mean square; 20%), but the harmonic approximation itself wasn't tested. Converged again in cells eight times as large, in r²SCAN at the lower cutoff, 61 barriers moved by 0.10 eV (root mean square; 12% of their mean), and most where the defect rearranges the film widely. Nine more had saddles whose filled level lay over r²SCAN's conduction edge or within 0.3 eV of it, and at least four of those ionised. Even with their electrons kept at the defect, the nine fell by 25% on average (17% in HSE06 at those structures), and two by over 75%. At the same structures, 31 r²SCAN barriers differed in VASP by 0.05 eV (root mean square; 6%). Against the RPA at the same structures, 36 barriers of defects with H were on average 12% lower in r²SCAN, and 7 to 8% in HSE06 and DD-PBE0, while HISS's scattered by 12%. For 24 of bare vacancies, the root mean square difference was 5% in HSE06 and DD-PBE0, 10% in r²SCAN and 14% in HISS."}, "lab_check": {"levels": "We found no measured thermodynamic level or formation energy of this defect in an amorphous film, so those and their trends with composition are unchecked. In crystalline ZnO, r²SCAN makes H on an O site a shallow donor, as is observed. Five of hydrogen's harmonic wavenumbers in crystalline ZnO and In₂O₃ were 5.3% from measured ones in r²SCAN (root mean square, with the stretches' anharmonicity taken out), which just misses our bar of 5%. This defect's two were 8% low and 5% high. HSE06's gap of amorphous InGaZnO₄ is 21% under measured ones, and DD-PBE0's and HISS's are 8 to 9% over.", "hops": "We found no measured barrier or rate that is known to be this defect's, so these values are unchecked. Models of films' anneals and transistors' drift that were built on like calculations have missed their tests against measurements."}, "density_g/cm³": 6.03, "sites": "21 in 7 cells, each chosen at random, apart from its cell's others", "of_which_are_in_a_lower_form_of_their_cell,_to_which_the_defect_led,_and_needn't_be_typical": 1, "mean_gap_eV": {"r²SCAN": 0.94, "HSE06": 2.06, "DD-PBE0": 2.76, "HISS": 2.94, "HSE06, relaxed": 2.1}, "sites_that_trap_no_further_electrons_in_r²SCAN,_which_alone_searched_them": 0, "other_sites_by_their_stable_charge_at_the_conduction_edge,_before_any_hop": {"r²SCAN": {"+1": 21}, "HSE06": {"+1": 21}, "DD-PBE0": {"+1": 21}, "HISS": {"+1": 21}, "HSE06, relaxed": {"+1": 19}}, "sites_whose_lowest_way_out_found_in_r²SCAN_is_to_ionise,_by_charge": {"+1": 5}, "the level (+1/−1) from the conduction edge, in eV": {"sites": 19, "mean": {"r²SCAN": 1.17, "HSE06": 0.99, "DD-PBE0": 0.68, "HISS": 0.72, "HSE06, relaxed": 0.96}, "standard_deviation": {"r²SCAN": 0.21, "HSE06": 0.21, "DD-PBE0": 0.22, "HISS": 0.24, "HSE06, relaxed": 0.21}, "least": {"r²SCAN": 0.81, "HSE06": 0.62, "DD-PBE0": 0.31, "HISS": 0.31, "HSE06, relaxed": 0.6}, "most": {"r²SCAN": 1.62, "HSE06": 1.4, "DD-PBE0": 1.09, "HISS": 1.2, "HSE06, relaxed": 1.36}, "HSE06's_mean_by_the_metals": {"In2Zn2": "1.09 at 4 sites", "InZn3": "0.96 at 9 sites", "Zn4": "0.83 at 3 sites"}, "note": "At 19 of those 19 sites it rests on a form that is shallow in r²SCAN, with a filled level over the conduction edge or within 0.3 eV of it, and half or more of such forms ionised in a larger cell."}, "the level (+1/−1) from the conduction edge once each charge has made the most downhill of its lowest few hops, if any, in eV": {"sites": 20, "mean": {"r²SCAN": 1.22, "HSE06": 1.05, "DD-PBE0": 0.74, "HISS": 0.76, "HSE06, relaxed": 1.02}, "standard_deviation": {"r²SCAN": 0.21, "HSE06": 0.22, "DD-PBE0": 0.22, "HISS": 0.24, "HSE06, relaxed": 0.22}, "least": {"r²SCAN": 0.81, "HSE06": 0.62, "DD-PBE0": 0.31, "HISS": 0.31, "HSE06, relaxed": 0.6}, "most": {"r²SCAN": 1.78, "HSE06": 1.59, "DD-PBE0": 1.28, "HISS": 1.2, "HSE06, relaxed": 1.56}, "HSE06's_mean_by_the_metals": {"In2Zn2": "1.09 at 4 sites", "InZn3": "1.02 at 10 sites", "Zn4": "1.02 at 3 sites"}, "note": "At 20 of those 20 sites it rests on a form that is shallow in r²SCAN, with a filled level over the conduction edge or within 0.3 eV of it, and half or more of such forms ionised in a larger cell."}, "the formation energy at charge +1, in eV": {"sites": 20, "mean": {"r²SCAN": 2.77, "HSE06": 2.81, "DD-PBE0": 3.13, "HISS": 3.41, "HSE06, relaxed": 2.83}, "standard_deviation": {"r²SCAN": 0.32, "HSE06": 0.33, "DD-PBE0": 0.33, "HISS": 0.36, "HSE06, relaxed": 0.32}, "least": {"r²SCAN": 2.26, "HSE06": 2.26, "DD-PBE0": 2.58, "HISS": 2.75, "HSE06, relaxed": 2.29}, "most": {"r²SCAN": 3.47, "HSE06": 3.53, "DD-PBE0": 3.86, "HISS": 4.22, "HSE06, relaxed": 3.54}, "HSE06's_mean_by_the_metals": {"In2Zn2": "2.74 at 4 sites", "InZn3": "2.88 at 10 sites", "Zn4": "3.06 at 3 sites"}}, "the formation energy at charge −1, in eV": {"sites": 20, "mean": {"r²SCAN": 5.09, "HSE06": 4.78, "DD-PBE0": 4.48, "HISS": 4.85, "HSE06, relaxed": 4.74}, "standard_deviation": {"r²SCAN": 0.38, "HSE06": 0.36, "DD-PBE0": 0.36, "HISS": 0.36, "HSE06, relaxed": 0.36}, "least": {"r²SCAN": 4.35, "HSE06": 4.16, "DD-PBE0": 3.86, "HISS": 4.24, "HSE06, relaxed": 4.12}, "most": {"r²SCAN": 6.1, "HSE06": 5.69, "DD-PBE0": 5.4, "HISS": 5.63, "HSE06, relaxed": 5.65}, "HSE06's_mean_by_the_metals": {"In2Zn2": "4.91 at 4 sites", "InZn3": "4.80 at 10 sites", "Zn4": "4.72 at 3 sites"}, "note": "At 20 of those 20 sites it rests on a form that is shallow in r²SCAN, with a filled level over the conduction edge or within 0.3 eV of it, and half or more of such forms ionised in a larger cell."}, "the trapped electrons' Kohn–Sham level, where it's the highest filled one, at charge −1, from the conduction edge, in eV": {"sites": 20, "mean": {"r²SCAN": 0.01, "HSE06": -0.59, "DD-PBE0": -1.25, "HISS": -1.09, "HSE06, relaxed": -0.63}, "standard_deviation": {"r²SCAN": 0.19, "HSE06": 0.26, "DD-PBE0": 0.26, "HISS": 0.31, "HSE06, relaxed": 0.23}, "least": {"r²SCAN": -0.3, "HSE06": -1.0, "DD-PBE0": -1.68, "HISS": -1.62, "HSE06, relaxed": -1.06}, "most": {"r²SCAN": 0.3, "HSE06": -0.2, "DD-PBE0": -0.86, "HISS": -0.66, "HSE06, relaxed": -0.36}, "HSE06's_mean_by_the_metals": {"In2Zn2": "-0.68 at 4 sites", "InZn3": "-0.55 at 10 sites", "Zn4": "-0.72 at 3 sites"}, "note": "It leaves out any site whose level is buried in the valence band in one of these methods, and so may be too shallow. At 20 of those 20 sites it rests on a form that is shallow in r²SCAN, with a filled level over the conduction edge or within 0.3 eV of it, and half or more of such forms ionised in a larger cell."}, "the energy of filling the same site's vacancy from H₂, from charge 0 to +1, for each H and with electrons at the conduction edge, in eV": {"sites": 15, "mean": {"r²SCAN": -0.89, "HSE06": -0.67, "DD-PBE0": -0.38, "HISS": -0.55, "HSE06, relaxed": -0.64}, "standard_deviation": {"r²SCAN": 0.22, "HSE06": 0.21, "DD-PBE0": 0.21, "HISS": 0.24, "HSE06, relaxed": 0.2}, "least": {"r²SCAN": -1.3, "HSE06": -0.97, "DD-PBE0": -0.69, "HISS": -0.92, "HSE06, relaxed": -0.93}, "most": {"r²SCAN": -0.46, "HSE06": -0.25, "DD-PBE0": 0.04, "HISS": -0.12, "HSE06, relaxed": -0.22}, "HSE06's_mean_by_the_metals": {"In2Zn2": "-0.66 at 4 sites", "InZn3": "-0.70 at 6 sites"}}, "the energy of filling the same site's vacancy from H₂, from charge +2 to +1, for each H and with electrons at the conduction edge, in eV": {"sites": 15, "mean": {"r²SCAN": -0.18, "HSE06": -0.38, "DD-PBE0": -0.7, "HISS": -0.84, "HSE06, relaxed": -0.4}, "standard_deviation": {"r²SCAN": 0.35, "HSE06": 0.34, "DD-PBE0": 0.34, "HISS": 0.32, "HSE06, relaxed": 0.34}, "least": {"r²SCAN": -0.71, "HSE06": -0.83, "DD-PBE0": -1.15, "HISS": -1.28, "HSE06, relaxed": -0.85}, "most": {"r²SCAN": 0.5, "HSE06": 0.25, "DD-PBE0": -0.07, "HISS": -0.21, "HSE06, relaxed": 0.27}, "HSE06's_mean_by_the_metals": {"In2Zn2": "-0.42 at 4 sites", "InZn3": "-0.40 at 6 sites"}}, "the barrier of the lowest hop found at charge +1 (H moves among the metals), in eV": {"sites": 11, "mean": {"r²SCAN": 1.28, "HSE06": 1.35, "DD-PBE0": 1.36, "HISS": 1.47, "HSE06, relaxed": 1.35}, "standard_deviation": {"r²SCAN": 0.49, "HSE06": 0.56, "DD-PBE0": 0.56, "HISS": 0.67, "HSE06, relaxed": 0.56}, "least": {"r²SCAN": 0.52, "HSE06": 0.55, "DD-PBE0": 0.56, "HISS": 0.65, "HSE06, relaxed": 0.55}, "most": {"r²SCAN": 1.95, "HSE06": 2.28, "DD-PBE0": 2.29, "HISS": 2.7, "HSE06, relaxed": 2.27}, "note": "In r²SCAN the defect would probably ionise first at 3 of them."}, "log10 of the rate per second of the lowest hop found at charge +1 (H moves among the metals), at 100 °C": {"sites": 11, "mean": {"r²SCAN": -3.5, "HSE06": -4.5, "DD-PBE0": -4.6, "HISS": -6.1, "HSE06, relaxed": -4.5}, "standard_deviation": {"r²SCAN": 6.2, "HSE06": 7.1, "DD-PBE0": 7.2, "HISS": 8.5, "HSE06, relaxed": 7.1}}, "log10 of the rate per second of the lowest hop found at charge +1 (H moves among the metals), at 250 °C": {"sites": 11, "mean": {"r²SCAN": 1.4, "HSE06": 0.7, "DD-PBE0": 0.6, "HISS": -0.5, "HSE06, relaxed": 0.7}, "standard_deviation": {"r²SCAN": 4.4, "HSE06": 5.0, "DD-PBE0": 5.0, "HISS": 6.0, "HSE06, relaxed": 5.0}}, "log10 of the rate per second of the lowest hop found at charge +1 (H moves among the metals), at 400 °C": {"sites": 11, "mean": {"r²SCAN": 4.1, "HSE06": 3.6, "DD-PBE0": 3.5, "HISS": 2.7, "HSE06, relaxed": 3.6}, "standard_deviation": {"r²SCAN": 3.4, "HSE06": 3.8, "DD-PBE0": 3.8, "HISS": 4.6, "HSE06, relaxed": 3.8}}, "the barrier of the lowest hop found at charge +1 (from H on metal to a hydroxyl), in eV": {"sites": 18, "mean": {"r²SCAN": 1.15, "HSE06": 1.22, "DD-PBE0": 1.24, "HISS": 1.45, "HSE06, relaxed": 1.22}, "standard_deviation": {"r²SCAN": 0.29, "HSE06": 0.29, "DD-PBE0": 0.29, "HISS": 0.3, "HSE06, relaxed": 0.29}, "least": {"r²SCAN": 0.55, "HSE06": 0.61, "DD-PBE0": 0.62, "HISS": 0.79, "HSE06, relaxed": 0.61}, "most": {"r²SCAN": 1.76, "HSE06": 1.74, "DD-PBE0": 1.76, "HISS": 1.9, "HSE06, relaxed": 1.72}, "HSE06's_mean_by_the_metals": {"In2Zn2": "1.16 at 3 sites", "InZn3": "1.20 at 9 sites", "Zn4": "1.38 at 3 sites"}, "note": "In r²SCAN the defect would probably ionise first at 4 of them."}, "log10 of the rate per second of the lowest hop found at charge +1 (from H on metal to a hydroxyl), at 100 °C": {"sites": 18, "mean": {"r²SCAN": -1.0, "HSE06": -2.1, "DD-PBE0": -2.2, "HISS": -5.1, "HSE06, relaxed": -2.1}, "standard_deviation": {"r²SCAN": 3.9, "HSE06": 4.0, "DD-PBE0": 4.0, "HISS": 4.0, "HSE06, relaxed": 4.0}}, "log10 of the rate per second of the lowest hop found at charge +1 (from H on metal to a hydroxyl), at 250 °C": {"sites": 18, "mean": {"r²SCAN": 3.0, "HSE06": 2.2, "DD-PBE0": 2.1, "HISS": 0.0, "HSE06, relaxed": 2.3}, "standard_deviation": {"r²SCAN": 2.8, "HSE06": 2.8, "DD-PBE0": 2.8, "HISS": 2.8, "HSE06, relaxed": 2.8}}, "log10 of the rate per second of the lowest hop found at charge +1 (from H on metal to a hydroxyl), at 400 °C": {"sites": 18, "mean": {"r²SCAN": 5.3, "HSE06": 4.7, "DD-PBE0": 4.6, "HISS": 3.0, "HSE06, relaxed": 4.7}, "standard_deviation": {"r²SCAN": 2.1, "HSE06": 2.2, "DD-PBE0": 2.2, "HISS": 2.2, "HSE06, relaxed": 2.2}}}